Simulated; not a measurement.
{"step": "SiHOC(CH3)(CHC(CH3)(O))* → acac* + SiH*", "abbreviations": {"acac": "acetylacetonate, C5H7O2"}, "face": "NiSi₂(111)", "about": "Part of a network of reactions for the thermal atomic layer deposition of NiSi2 on itself. The slab was cut from the crystal at rev-vdW-DF2's lattice (a = 5.437 Å), and is 10.9 Å thick, with its lowest 50% of atoms held and Si outermost. In rev-vdW-DF2 it had the lowest surface energy of 18 endings of 9 low-index faces that aren't polar, each in its smallest cell, at chemical potentials midway between those of the film's equilibria with its two neighbouring solids. In rev-vdW-DF2's tests of this slab with Cl, CO and an adatom, a finer k-mesh than the energies' moved an energy of adsorption by up to 0.02 eV (2.5%), a wider cell (where the site was the same) by 0.009 eV (1.1%), and more held layers by 0.01 eV (1.2%), where the percentages are of those energies' mean size.", "method": "Plane-wave PAW DFT in our DFT code. rev-vdW-DF2 made the structures and vibrations, from starts that learned potentials proposed, and r²SCAN+rVV10, optB88-vdW and RPBE are single points on those structures. optB88-vdW is close kin to rev-vdW-DF2, so their agreement shows little, and RPBE has no dispersion, so it binds large fragments too weakly. A star marks what is adsorbed. Each fragment is alone in its cell on a clean face, where a film that grows is crowded and rough. Energies are electronic, with no zero-point energy unless they say so. The slab is Ni36Si72, with its lowest 54 atoms held, in a cell of 1.15 nm² by 30 Å, with a dipole correction. Its k-mesh is 2×2 shifted for structures and 3×3 shifted for energies, which are extrapolated from a Gaussian smearing of 0.2 eV. Each energy had a search for lower electronic states. rev-vdW-DF2's also tested for a magnet, and the other methods have spin only where it found one. Wavenumbers are with the slab held still, so by the reduced mass the stretch of a bond to one of its atoms is too low, by up to about half where that atom is much the lighter. Reactants and products are each at their lowest found, and apart, from runs that aren't among those timed here. Atoms count as bonded within 1.22 times the sum of their covalent radii plus 0.1 Å, and hollows of different stacking aren't told apart.", "search": "The learned potential PET-MAD began 18 scans and 40 guesses with the bonds half made, and refined the lowest, which it also tried at 24 other places. Another learned potential climbed from 32 copies of the lowest tops. DFT tried 3 of the lowest paths, and a lower one may exist. Moves between sites and conformers are taken to be faster than the step. One calculator jumped between all these structures, which is the likely cause of any warning on its trajectory's energy.", "known_errors": ["Against 15 barriers of small molecules on Ru, Rh, Ir and NiAl, derived from measurements (three are those of functionals that match molecular beams, one of them RPBE), the mean absolute error was 0.41 eV (46% of the mean size) in rev-vdW-DF2, 0.50 (55%) in r²SCAN+rVV10, 0.35 (39%) in optB88-vdW and 0.16 (18%) in RPBE. On average rev-vdW-DF2 put the 7 from the gas 0.56 eV (77%) too low, the 5 splittings on the surface 0.29 eV (31%) too low and the 3 recombinations 0.28 eV (22%) too high. In rev-vdW-DF2, 29 differences between them of over 0.2 eV (0.87 on average) were 58% off, and 86% had the right sign. So rev-vdW-DF2 missed our pass mark (0.2 eV and 25%, with differences under 50% off and 85% right in sign). RPBE met it. Trends between faces are barely tested. No measured case had a halogen, a precursor or a large ligand, or was on Mo or a silicide.", "A random 162 steps were searched again on PET-MAD alone, about three times as hard and from another seed. In rev-vdW-DF2 its top was over 0.1 eV lower (about 14% of a typical barrier) in 24, and that much higher in 11. Only 10 of the lower ones were converged saddles that lead to the products, and those were at most 0.5 eV lower.", "As a test of the program alone, VASP made r²SCAN+rVV10 single points on the same structures for 1099 steps of smaller fragments without spin. Its barriers differed from our DFT code's by a mean 0.004 eV (0.6% of their mean size), and by at most 0.03."], "outcome": "The top is a saddle that was converged on DFT's forces, with a negative curvature along its mode. DFT relaxations from its two sides gave the structures before and after it. Those could stop at 0.05 eV/Å, so either may be a shelf and no true minimum.", "top_above_the_reactants_eV": {"rev-vdW-DF2": 1.36, "r²SCAN+rVV10": 1.44, "optB88-vdW": 1.34, "RPBE": 1.19, "range": "0.25 eV, 19% of their mean size (0.10 eV without RPBE)"}, "reaction_energy_eV": {"rev-vdW-DF2": 0.69, "r²SCAN+rVV10": 0.8, "optB88-vdW": 0.68, "RPBE": 0.39, "range": "0.41 eV, 64% of their mean size (0.12 eV without RPBE)", "signs": "agree"}, "rates": {"about": "By transition-state theory, at kT/h over the highest in free energy of the top and the two sides, with no tunnelling, diffusion or count of equivalent paths. Where two fragments meet, a constant is per site, and is to be multiplied by both coverages. The adsorbate's atoms vibrate harmonically on a rigid slab, with imaginary modes and those under 50 cm⁻¹ raised to that, which understates the entropy of what is loosely bound.", "°C": [200, 300, 400], "forward": {"rev-vdW-DF2_zero_point_change_to_the_top_eV": -0.08, "rev-vdW-DF2_prefactor_over_the_top_at_300_°C_per_s": "5.4e+13", "log10_rate_constant_per_s": {"rev-vdW-DF2": [0.0, 2.4, 4.2], "r²SCAN+rVV10": [-0.8, 1.8, 3.6], "optB88-vdW": [0.2, 2.6, 4.3], "RPBE": [1.8, 4.0, 5.5], "range": [2.6, 2.2, 1.9], "range_without_RPBE": [1.0, 0.8, 0.7]}}, "backward": {"rev-vdW-DF2_zero_point_change_to_the_top_eV": -0.01, "rev-vdW-DF2_prefactor_over_the_top_at_300_°C_per_s": "1.4e+12", "log10_rate_constant_per_s": {"rev-vdW-DF2": [5.0, 6.3, 7.1], "r²SCAN+rVV10": [5.4, 6.6, 7.4], "optB88-vdW": [5.1, 6.4, 7.2], "RPBE": [3.7, 5.2, 6.2], "range": [1.7, 1.4, 1.2], "range_without_RPBE": [0.4, 0.3, 0.3]}}}, "in_rev-vdW-DF2": {"apart": {"SiHOC(CH3)(CHC(CH3)(O))*": "O to 1 Si; C to 1 Si; Si to 1 Ni and 2 Si", "acac*": "O to 1 Si (×2)", "SiH*": "Si to 1 Ni and 2 Si"}, "along_the_path": {"before": {"eV_against_the_top_on_the_structures_mesh": -0.65, "parting_O14–Si15_Å": 1.76, "bonded": "O to 1 Si; Si to 1 Ni and 2 Si"}, "top": {"eV_against_the_top_on_the_structures_mesh": 0.0, "parting_O14–Si15_Å": 2.15, "bonded": "O to 1 Si (×2); Si to 1 Ni and 2 Si"}, "after": {"eV_against_the_top_on_the_structures_mesh": -0.53, "parting_O14–Si15_Å": 3.3, "bonded": "O to 1 Si (×2); Si to 1 Ni and 2 Si"}}, "at_the_top": {"bonds_to_the_slab_Å": {"O6–Si(s)": [1.74], "O14–Si(s)": [1.8], "Si15–Ni(s)": [2.35], "Si15–Si(s)": [2.38, 2.41]}, "own_bonds_Å": {"C1–C5": 1.49, "C5–O6": 1.33, "C5–C7": 1.4, "C7–C9": 1.39, "C9–C10": 1.49, "C9–O14": 1.37, "O14–Si15": 2.15, "Si15–H16": 1.5}, "bader_charge_e": -1.01, "bader_charges_e": {"C1": 0.02, "C5": 0.63, "O6": -1.35, "C7": -0.0, "C9": 0.5, "C10": 0.03, "O14": -1.38, "Si15": 0.98}, "work_function_eV": {"clean": 4.74, "with_it": 3.86}, "d_band_centre_of_the_bonded_atoms_when_clean_eV": -2.67, "moment_of_the_cell_μB": 0.62, "largest_move_of_a_slab_atom_Å": 0.19, "wavenumbers_cm-1": "191i 56 75 83 116 129 156 170 179 210 227 253 299 329 352 416 456 469 493 566 605 698 826 846 910 980 987 998 1011 1118 1218 1290 1322 1347 1354 1398 1402 1420 1440 1522 2050 2839 2887 2945 2951 3039 3043 3082", "structure_Å": "C1 0.00 0.00 3.20; H2 0.99 -0.38 3.50; H3 -0.34 -0.68 2.39; H4 -0.70 -0.07 4.03; C5 0.11 1.38 2.67; O6 1.01 1.58 1.71; C7 -0.68 2.43 3.15; H8 -1.31 2.17 4.01; C9 -0.82 3.75 2.73; C10 -1.72 4.74 3.39; H11 -1.16 5.65 3.65; H12 -2.51 5.05 2.67; H13 -2.19 4.33 4.29; O14 -0.18 4.24 1.62; Si15 1.53 5.53 1.41; H16 1.52 5.56 2.92; Si(s) 1.17 1.04 0.07; Si(s) -0.75 4.21 -0.09; Ni(s) 1.11 5.32 -0.89; Si(s) 3.12 4.31 0.12; Si(s) 1.22 7.55 0.15"}}, "run_times": ["a search for a fragment's poses with the learned potential PET-MAD (124 atoms): 1,102 s on 16 vCPUs (AMD EPYC).", "a search for a step's saddles with the learned potential PET-MAD (124 atoms): 2,087 s on 16 vCPUs (Intel Xeon).", "rev-vdW-DF2 search for a saddle and its ends in our DFT code, with the learned potential PET-MAD choosing the steps, 2 runs (124 atoms): 456 to 3,394 s each on 16 vCPUs (AMD EPYC, Intel Xeon).", "rev-vdW-DF2 relaxation of a slab in our DFT code (108 atoms): 33 s on 16 vCPUs (AMD EPYC).", "rev-vdW-DF2 single point on a slab in our DFT code, with a search for lower electronic states, 3 runs (108 to 124 atoms): 26 to 901 s each on 16 vCPUs (AMD EPYC, Intel Xeon).", "r²SCAN+rVV10 single point on a slab in our DFT code, with a search for lower electronic states (108 atoms): 154 s on 16 vCPUs (AMD EPYC).", "optB88-vdW single point on a slab in our DFT code, with a search for lower electronic states (108 atoms): 47 s on 16 vCPUs (AMD EPYC).", "RPBE single point on a slab in our DFT code, with a search for lower electronic states (108 atoms): 34 s on 16 vCPUs (AMD EPYC).", "searches for saddles and their ends with a learned potential, and not DFT (124 atoms): 9 s on one shared H100.", "r²SCAN+rVV10 single point on a slab in our DFT code, with a search for lower electronic states (124 atoms): 772 s on 32 vCPUs (Intel Xeon).", "optB88-vdW single point on a slab in our DFT code, with a search for lower electronic states (124 atoms): 275 s on 32 vCPUs (Intel Xeon).", "RPBE single point on a slab in our DFT code, with a search for lower electronic states (124 atoms): 189 s on 32 vCPUs (AMD EPYC).", "rev-vdW-DF2 force constants of an adsorbate by finite differences in our DFT code, 3 runs (124 atoms): 544 to 721 s each on 16 vCPUs (AMD EPYC)."]}